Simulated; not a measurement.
{"formula": "CsPbI2Br", "space_group": "Pnma", "property": "the gap and the moments in a hybrid functional", "method": {"name": "a hybrid functional, starting from the crystal as relaxed in r²SCAN+rVV10", "program": "dft", "settings": {"hybrid": "r2SCAN0"}, "run_in": "r²SCAN0", "as_run": ["The DFT code calculated the crystal as relaxed in r²SCAN+rVV10, with no atom moved, in r²SCAN0, which has 25% exact exchange at every range, with the rest of exchange and correlation from r²SCAN."], "in_general": "Bands and any moments are made self-consistent in the hybrid from the ground state's magnetic order, with atoms held and without spin–orbit coupling. The less a crystal screens, the more exact exchange it needs. In our tests against 125 nonmagnetic solids' measured gaps, HSE06 was mostly nearer where PBE0 gave under 5 eV, which averaged 0.5 too wide. PBE0 was nearer above. Beyond 6.5 eV both fell short. The DFT code gives the levels and the moments, and our own scripts find the band edges among them.", "caveats": ["Spin–orbit coupling, which is left out, may narrow this gap. In our tests on 186 insulators with lead, pooled over methods from PBE and r²SCAN to hybrids and G₀W₀, it took 0.3 eV off the gap in the median, and up to 1.4.", "The real perovskite has I and Br mixed. This is an ordered model of it."]}, "notes": ["The DFT code calculated the crystal as relaxed in r²SCAN+rVV10, with no atom moved, in r²SCAN0, which has 25% exact exchange at every range, with the rest of exchange and correlation from r²SCAN."], "structure": {"cell": {"a": 8.96, "b": 11.59, "c": 8.555}, "sites": [["Cs", "4c", 0.0803, 0.25, 0.5038], ["Pb", "4a", 0, 0, 0], ["I", "8d", 0.2025, 0.5485, 0.6979], ["Br", "4c", 0.4802, 0.25, 0.5877]], "relaxed_in": "r²SCAN+rVV10", "starting_structure": "a guess, made by putting Br on a third of the I sites of the black orthorhombic CsPbI3 from the Crystallography Open Database"}, "values": {"band_gap_by_r²SCAN0_in_eV": 3.23}, "notes_on_the_results": {"notes": ["Band gap (r²SCAN0): 3.23 eV, direct, at Γ. Spin–orbit coupling, which is left out, may narrow this gap. In our tests on 186 insulators with lead, pooled over methods from PBE and r²SCAN to hybrids and G₀W₀, it took 0.3 eV off the gap in the median, and up to 1.4. r²SCAN+rVV10's own gap is 2.13 eV, and direct."]}, "run_times": {"this_calculation": ["r²SCAN0 single point with band energies (20 atoms, 12 k-points, bands at 2 k-points): 35 s on 32 vCPUs (AMD EPYC)."]}}